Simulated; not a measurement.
{"formula": "Li2HPO3·H2O", "space_group": "P2_1/c", "property": "point defect", "of": {"defect": "N on O's site", "site": ["O", "4e", 0.2623, 0.1378, 0.2473]}, "method": {"name": "r²SCAN+rVV10 supercell at one k-point, searched from several starting structures in PBEsol, corrected for its size, and set against HSE06's band edges", "program": "VASP 6.6.1, with our DFT code for the band edges and the permittivity, and pydefect 0.10.1 for the correction", "known_error": "Twenty-four acceptors' levels were 0.26 eV from measured ones on average, and mostly too deep; formation energies were 0.5 eV off for Schottky and Frenkel pairs, nearly all in halides, and a like calculation of neutral oxygen vacancies was 0.8 eV off."}, "notes": ["Charges from +1 to −1 were calculated, in a supercell of 160 atoms whose images lie 10.0 Å apart. There, at one mean-value k-point, away from Γ, VASP relaxed twelve defect structures with PBEsol, and then, with r²SCAN+rVV10, the best at each charge that the defect held. A relaxation stops, often at its first step in the second functional, once it is predicted to gain under 4 meV more in the first or 8 meV in the second, and that gain is counted. One that runs out of steps may have up to 50 meV left. The size correction (after Kumagai and Oba) uses a static permittivity of 4.0 to 5.9 by axis. Of three sites it is on the one that is lowest at a charge of −1, by 0.98 and 1.74 eV in PBEsol. Its other charges were started only there, and on another site its levels may differ. Of the eight sites that O has, only three were calculated.", "The remaining notes are on the crystal's structure and ground state.", "The gap in r²SCAN+rVV10 is typically 20 to 30% too narrow, by our tests."], "caution": "Some of these results are doubtful; see the notes after them.", "structure": {"cell": {"a": 4.985, "b": 8.975, "c": 16.646, "beta": 93.41}, "sites": [["Li", "4e", 0.1771, 0.1478, 0.0468], ["Li", "4e", 0.1887, 0.6796, 0.6114], ["Li", "4e", 0.3047, 0.6686, 0.9461], ["Li", "4e", 0.3069, 0.1569, 0.4399], ["H", "4e", 0.0755, 0.7358, 0.2511], ["H", "4e", 0.2271, 0.0111, 0.8078], ["H", "4e", 0.2271, 0.0632, 0.288], ["H", "4e", 0.3062, 0.0225, 0.6818], ["H", "4e", 0.2884, 0.0802, 0.1984], ["H", "4e", 0.3886, 0.7341, 0.2426], ["P", "4e", 0.2002, 0.0113, 0.602], ["P", "4e", 0.3023, 0.0019, 0.8905], ["O", "4e", 0.1054, 0.5066, 0.8952], ["O", "4e", 0.18, 0.6394, 0.4222], ["O", "4e", 0.185, 0.1425, 0.9276], ["O", "4e", 0.2238, 0.7112, 0.7281], ["O", "4e", 0.2623, 0.1378, 0.2473], ["O", "4e", 0.3021, 0.1481, 0.5581], ["O", "4e", 0.3106, 0.6331, 0.0671], ["O", "4e", 0.3907, 0.0002, 0.1028]], "relaxed_in": "r²SCAN+rVV10", "starting_structure": "a calculated one from the Materials Project"}, "values": {"host_band_gap_eV": 7.91, "stable_charges": [1, -1], "transition_levels": [{"charges": "+1/-1", "above_valence_band_eV": 4.25, "below_conduction_band_eV": 3.67}], "formation_energy_with_fermi_level_at_valence_band_top_eV": {"+1": -2.44, "-1": 6.06}, "formation_energy_with_fermi_level_in_mid_gap_eV": 1.52, "growth_for_these_energies": {"chemical_potentials_from_elements_at_0_K_eV": {"N": -2.28, "O": -3.31}, "in_equilibrium_with": ["the phases into which the crystal would decompose, in its place", "solid Li₃PO₄ from the Materials Project", "solid LiH₂PO₄ from the Materials Project", "solid PH₃ from our own calculations", "solid NH₄Li(H₂PO₄)₂ from the Materials Project"]}}, "ground_state": {"method": "r²SCAN+rVV10", "program": "our DFT code", "energy_above_hull_meV_per_atom": 18, "magnetic_order": "none"}, "notes_on_the_results": {"notes": ["Aligned by the mean electrostatic potential, HSE06's valence-band top lies 0.72 eV below r²SCAN+rVV10's, and its conduction-band bottom 0.39 eV above r²SCAN+rVV10's, whose gap is 6.81 eV with the supercell's settings. Unless it is said below, a deep level stays put while those edges move, so its depth changes by that edge's shift.", "The level (+1/−1) takes more than one electron at once (negative U), and there the charge 0 lies 1.96 eV higher.", "At a charge of −1, it has 4 H at 1.03 to 1.19 Å, where O had 2 H at 0.98 Å, and lies 0.4 Å off the site, and 3 H atoms have moved 0.9 to 1.0 Å off their sites. At a charge of +1, it has 3 H at 1.04 Å, where O had 2 H at 0.98 Å, and lies 2.5 Å off the site, and one H atom has moved 2.9 Å away from the defect's site.", "By these energies the crystal can't form from H₂ and O₂ at 1000 K and 1 bar (−0.71 eV for H and −1.10 eV for O), so, of the growths that its competing phases allow, the one that needs the least of those gases is taken, whether or not it is the best. These energies put the crystal 17 meV per atom above its competing phases of other formulas, which is within the functional's error, so it is taken as level with them, which narrows the chemical potentials' range or fixes them.", "At a charge of +1 at least one starting structure didn't settle, or rearranged the whole cell, and is left out.", "With the Fermi level at the valence-band top, the formation energy is 3.77 eV at a charge of 0. By these runs that charge is never stable.", "With the Fermi level less than 2.44 eV above the valence-band top, or less than 1.85 eV below the conduction-band bottom, its energy is below zero, so it would form until it had pushed the Fermi level back.", "At a charge of +1 it has moved so far that it is really an interstitial beside a vacancy. Only the nearest neighbours are listed, so longer bonds may be left out. HSE06 often makes so wide a gap too narrow, by a few tenths of an eV or, in the widest, by over 2 eV, so levels may lie further from one edge or both than is given, and one just inside the true gap may be missed. The edges' error also passes into the formation energies of charged states, and of those with a shallow or localised carrier."]}, "run_times": {"this_property": ["Our DFT code, r²SCAN single point, 2 runs (80 atoms): 9 s (16 k-points) and 26 s (60 k-points) on 16 vCPUs (AMD EPYC).", "Our DFT code, r²SCAN single point with band energies, 3 runs (80 atoms): from 11 s (16 k-points, bands at 5 k-points) to 33 s (16 k-points, bands at 44 k-points) on 16 vCPUs (AMD EPYC), summing to 57 s.", "Our DFT code, HSE06 single point with band energies (80 atoms, 8 k-points, bands at 2 k-points): 3.5 min on 32 vCPUs (AMD EPYC).", "Our DFT code, r²SCAN DFPT Γ-point phonons, permittivity and Born charges with their ground state (80 atoms, 16 k-points, further k-points of its own for the field's response): 4.7 min on 16 vCPUs (AMD EPYC).", "pydefect, finite-size charge corrections, 15 runs: 2 to 4 s each on 4 vCPUs, summing to 46 s.", "Its runs, timed or not, include those on the perfect crystal, and any on an element, but not those behind its hull of competing phases."]}}